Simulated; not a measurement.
{"formula": "Li5Mn3Cr2O10", "space_group": "P-1", "property": "orbital make-up of the electronic states", "method": {"name": "r²SCAN+U (U = 1.7 eV on Mn and 1 eV on Cr), with Löwdin's projections of the states", "program": "our DFT code", "known_error": "In our tests on eleven compounds of Cr to Ni, VASP's U, which acts on other orbitals than our DFT code's, gave the d states 1 to 9 points more of the valence edge, in one made the lowest empty state another band's, and moved the d states' centre up by up to 0.4 eV and the anion's p down by up to 0.6 in the five where those were compared, while another choice of orbitals often changes a share by 10 to 60% of itself."}, "notes": ["Our DFT code projects the states on free atoms' orbitals, made orthogonal by Löwdin's method, and our own script averages over energy, so counts and shares are approximate.", "A shell's centre is the mean energy of the middle 80% of its filled states, over all its element's atoms, and its marks are the means around their 10% and 90% points. Its count includes its share of the bonds, so a formally empty shell has one too.", "What a shell has below the lowest energy that is counted, as in the 2s bands of N, O and F, is left out, so its count can be short.", "Energies are from the valence-band top, and states are counted down to −12 eV. A shell may have gaps between its marks, so its centre is a mean and needn't be a level. Weight in a distant band can pull a mark far out, and the centre too.", "The U lowers the filled states of the shell that it acts on and raises the empty ones, so these figures depend on its size.", "The shares of the highest filled and the lowest empty state are means over any states that are degenerate with them. Those within 0.3 eV can differ, since a flatter band nearby can outweigh that state.", "The rest of the states lies in shells that aren't named, such as most elements' outer s, or in no orbital, as between the atoms. Most metals' empty p shells aren't projected on, so their neighbours' counts and shares take in part of that weight.", "The remaining notes are on the crystal's structure and ground state.", "In our tests on oxides, the gap in r²SCAN with a U missed measured ones by 0.5 eV on average, and was about as often too wide as too narrow.", "r²SCAN+U can choose the wrong magnetic order, or give one to a crystal that really has none."], "caution": "The crystal's structure or ground state is in some doubt; see the notes after the results.", "values": {"filled_shells": {"Mn 3d": {"electrons_per_atom": 5.0, "centre_eV": -3.87, "lower_mark_eV": -6.1, "upper_mark_eV": -1.1}, "Cr 3d": {"electrons_per_atom": 4.1, "centre_eV": -2.11, "lower_mark_eV": -5.2, "upper_mark_eV": -0.2}, "O 2p": {"electrons_per_atom": 5.1, "centre_eV": -3.48, "lower_mark_eV": -5.8, "upper_mark_eV": -1.3}}, "shares_within_0.3_eV_of_the_valence_band_top_percent": {"Cr 3d": 43, "O 2p": 41, "Mn 3d": 12, "the rest": 4}, "shares_within_0.3_eV_of_the_conduction_band_bottom_percent": {"Mn 3d": 53, "O 2p": 39, "Cr 3d": 1, "the rest": 7}, "shares_of_the_highest_filled_state_percent": {"O 2p": 48, "Cr 3d": 25, "Mn 3d": 24, "the rest": 4}, "shares_of_the_lowest_empty_state_percent": {"Mn 3d": 56, "O 2p": 37, "Cr 3d": 1, "the rest": 7}}, "structure": {"cell": {"a": 5.127, "b": 5.135, "c": 7.636, "alpha": 104.16, "beta": 108.24, "gamma": 99.49}, "sites": [["Li", "1a", 0, 0, 0], ["Li", "2i", 0.2253, 0.1085, 0.7244], ["Li", "2i", 0.425, 0.7059, 0.9192], ["Mn", "1g", 0, 0.5, 0.5], ["Mn", "2i", 0.3926, 0.1938, 0.395], ["Cr", "2i", 0.1927, 0.601, 0.1926], ["O", "2i", 0.029, 0.2698, 0.2677], ["O", "2i", 0.1857, 0.3667, 0.9492], ["O", "2i", 0.2132, 0.8235, 0.4605], ["O", "2i", 0.3832, 0.9507, 0.1631], ["O", "2i", 0.4148, 0.4269, 0.645]], "relaxed_in": "r²SCAN+U (U = 1.7 eV on Mn and 1 eV on Cr)", "starting_structure": "a calculated one from the Alexandria database"}, "ground_state": {"method": "r²SCAN+U", "program": "our DFT code", "energy_above_hull_meV_per_atom": 42, "magnetic_order": "antiferromagnetic"}, "notes_on_the_results": {"notes": ["The remaining notes are on the crystal's structure and ground state.", "The electrons with a U may settle in several states, and this is the lowest that a search found in this cell."]}, "run_times": {"this_property": ["Our DFT code, r²SCAN+U single point with density of states (40 atoms, 4×4×4 k-mesh, 576-point k-mesh for the density of states, spin-polarised): 11 min on 16 vCPUs (Intel Xeon)."]}}